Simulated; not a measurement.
{"material": "amorphous Si₅₅Mg₃₅Zr₁₀ oxide", "family": "silicate glasses and oxynitrides", "design": {"base": "Si", "second": "Zr", "second_percent": 10, "third": "Mg", "third_percent": 35, "fourth": null, "fourth_percent": 0, "nitrogen": 0}, "nominal_atomic_percent": {"Mg": 13.21, "O": 62.26, "Si": 20.75, "Zr": 3.77}, "method": "One cell of this glass, which learned potentials quenched from the melt and DFT then relaxed. One cell's values scatter about the glass's. Springs kept the hot anions from pairing. So fast a quench leaves more disorder than a real glass has, and the composition may really crystallise or unmix. VASP then calculated the cells in r²SCAN+rVV10 at one k-point, without spin. A cell counts as relaxed if no force is over 0.15 eV/Å. A learned potential proposes how the ions follow a strain or a field, and directions in which it slides are pinned. That can leave one cell's modulus a fifth too high. The moduli are Voigt's averages, an upper bound. Neighbours are counted within 1.32 times the cation's usual distance to its three nearest anions, and their means are over the cations. The mean bond length averages each kind of bond's median. The formation energy is from the elements' crystals and molecules, whose runs had their own cutoff and k-meshes, with no correction. The electrons' responses are plain r²SCAN's. The spectrum is of independent electrons on a finer mesh, with the empty bands raised by HSE06's shift. Tauc's line is fitted where α is 30,000 to 200,000 per cm, and no gap is given where it ends well below the cells' lowest transitions. The index is at 633 nm, from ε∞ in a finite field, with that spectrum's dispersion.", "check_against_measurements": {"summary": "Against measurements on dense films and bulk glasses of oxides and oxynitrides, this method's mean error, and its root-mean-square error in a change, were: density 1% low and 5% (45 cases); Young's modulus 18% low and 21% (29 cases); index 1% high and 3% (34 cases); dielectric constant κ 3% low and 37% (76 cases); Tauc gap 13% low and 23% (31 cases, and 1 with no value). Over amorphous materials of all sorts, they were 1% high and 2% for 50 bond lengths, and 1% high and 13% for 53 coordination numbers. No formation energy or thermal conductivity was compared.", "properties": {"density": {"bar": "met", "least_change_taken_as_resolved": "12%"}, "Young's modulus": {"bar": "missed, with an error in a change of 21% (23% among films), against a bar of 11% and 64% for predicting no change", "least_change_taken_as_resolved": "26%"}, "refractive index": {"bar": "missed, with an error in a change of 4.1% among films, against a bar of 3.5% and 19% for predicting no change", "least_change_taken_as_resolved": "7%"}, "dielectric constant κ": {"bar": "missed, with an error in a change of 37% (45% among films), against a bar of 15% and 90% for predicting no change", "least_change_taken_as_resolved": "57%"}, "Tauc gap": {"bar": "missed, with an error in a change of 23%, against a bar of 9% and 39% for predicting no change", "least_change_taken_as_resolved": "26%"}, "mean bond length": {"bar": "missed, with an error in a change of 2.7% among films, against a bar of 2% and 22% for predicting no change", "least_change_taken_as_resolved": "4%"}, "mean coordination number": {"bar": "missed, with an error in a change of 13% (15% among films), against a bar of 10% and 69% for predicting no change", "least_change_taken_as_resolved": "17%"}}}, "atoms_in_the_cell": {"Mg": 13, "O": 61, "Si": 21, "Zr": 3}, "density_g_per_cm3": 2.961, "youngs_modulus_gpa": 98.962, "mean_coordination": 4.486, "mean_bond_length_angstrom": 1.839, "formation_energy_ev_per_atom": -3.035, "static_dielectric_constant": 7.078, "refractive_index": 1.629, "tauc_gap_ev": 5.567, "bulk_modulus_gpa": 73.31, "shear_modulus_gpa": 38.808, "electronic_dielectric_constant": 2.611, "hse06_gap_between_levels_at_gamma_ev": 5.311, "failures": [], "structure_from_the_learned_potential": {"cubic_cell_side_angstrom": 10.669, "positions_angstrom": {"Mg": [[1.442, 5.196, 8.73], [8.982, 1.054, 3.88], [6.774, 5.581, 7.37], [0.751, 9.679, 3.468], [4.685, 0.346, 6.589], [6.211, 7.693, 4.742], [10.173, 2.793, 10.503], [4.673, 6.357, 9.379], [4.795, 9.188, 0.899], [2.58, 1.694, 9.297], [5.929, 1.655, 4.359], [8.688, 3.985, 5.183], [8.642, 8.593, 9.296]], "O": [[6.534, 1.046, 6.407], [5.28, 8.81, 3.429], [2.67, 9.074, 4.424], [3.345, 1.482, 7.386], [6.108, 7.333, 8.304], [1.851, 4.126, 3.778], [6.724, 3.536, 4.604], [7.355, 9.665, 8.049], [3.669, 10.306, 2.224], [6.241, 7.798, 1.28], [9.443, 2.221, 5.462], [8.654, 10.209, 5.774], [2.792, 8.163, 7.556], [8.937, 1.235, 0.377], [7.12, 0.426, 3.352], [0.403, 0.465, 6.823], [6.465, 2.871, 10.518], [2.902, 5.752, 9.94], [6.088, 5.914, 5.522], [3.962, 6.431, 1.676], [8.426, 2.528, 2.621], [5.516, 4.652, 8.587], [10.334, 9.779, 8.905], [8.918, 4.226, 0.812], [5.116, 1.952, 2.344], [2.252, 10.049, 9.312], [6.361, 5.825, 2.967], [8.854, 7.746, 6.65], [5.72, 8.912, 6.118], [9.302, 6.764, 8.903], [1.327, 2.676, 5.986], [2.442, 1.849, 2.54], [8.797, 1.064, 7.984], [4.385, 0.422, 4.678], [0.333, 8.243, 2.335], [9.439, 4.762, 3.571], [9.352, 10.328, 2.545], [0.483, 1.611, 9.245], [0.021, 8.58, 5.082], [0.499, 10.463, 0.628], [8.053, 8.283, 4.15], [7.828, 4.98, 9.465], [1.339, 6.052, 1.398], [4.392, 4.602, 3.828], [2.267, 3.514, 8.36], [2.652, 6.215, 5.11], [4.74, 9.79, 8.224], [2.763, 4.014, 1.267], [4.014, 8.211, 10.044], [10.515, 4.588, 9.625], [5.77, 5.412, 0.31], [0.391, 0.754, 4.211], [6.338, 10.458, 0.96], [3.619, 1.268, 0.174], [0.253, 3.173, 1.859], [0.897, 7.995, 10.397], [8.679, 9.251, 0.459], [0.536, 6.412, 7.087], [9.552, 6.611, 0.676], [3.49, 3.893, 6.033], [8.7, 5.188, 6.767]], "Si": [[5.604, 6.356, 1.628], [6.402, 4.328, 9.892], [3.742, 1.274, 1.744], [0.254, 1.551, 5.584], [0.306, 7.262, 1.136], [0.875, 9.541, 10.025], [2.629, 2.863, 6.947], [10.35, 0.668, 8.241], [2.78, 5.595, 0.864], [5.923, 4.885, 4.278], [9.558, 10.529, 0.955], [9.581, 6.417, 7.32], [3.047, 4.7, 4.7], [9.252, 5.43, 10.218], [7.788, 0.266, 6.983], [9.397, 3.819, 2.322], [9.086, 8.677, 5.344], [3.409, 9.001, 8.801], [5.991, 8.792, 7.662], [1.804, 3.315, 2.387], [4.028, 9.797, 3.796]], "Zr": [[1.784, 7.752, 5.858], [7.386, 9.334, 2.367], [6.938, 1.668, 1.362]]}}, "structure_relaxed_by_dft": {"cubic_cell_side_angstrom": 10.653, "positions_angstrom": {"Mg": [[1.438, 5.198, 8.711], [8.966, 1.053, 3.88], [6.763, 5.57, 7.363], [0.756, 9.681, 3.463], [4.672, 0.357, 6.583], [6.205, 7.68, 4.743], [10.152, 2.795, 10.481], [4.658, 6.348, 9.348], [4.789, 9.178, 0.878], [2.58, 1.701, 9.287], [5.927, 1.654, 4.354], [8.675, 3.982, 5.174], [8.616, 8.582, 9.285]], "O": [[6.515, 1.065, 6.403], [5.287, 8.793, 3.425], [2.672, 9.055, 4.417], [3.315, 1.461, 7.375], [6.105, 7.33, 8.299], [1.848, 4.106, 3.771], [6.723, 3.528, 4.592], [7.348, 9.664, 8.039], [3.676, 10.284, 2.219], [6.233, 7.785, 1.259], [9.412, 2.215, 5.46], [8.63, 10.204, 5.765], [2.796, 8.144, 7.535], [8.936, 1.231, 0.394], [7.111, 0.426, 3.34], [0.399, 0.46, 6.812], [6.455, 2.845, 10.47], [2.895, 5.75, 9.922], [6.075, 5.906, 5.518], [3.953, 6.421, 1.679], [8.409, 2.526, 2.624], [5.491, 4.649, 8.565], [10.31, 9.764, 8.898], [8.893, 4.221, 0.809], [5.112, 1.953, 2.337], [2.245, 10.033, 9.289], [6.362, 5.818, 2.96], [8.835, 7.746, 6.653], [5.711, 8.91, 6.106], [9.291, 6.758, 8.897], [1.298, 2.698, 6.007], [2.434, 1.83, 2.526], [8.787, 1.084, 7.98], [4.38, 0.427, 4.672], [0.347, 8.234, 2.338], [9.428, 4.764, 3.569], [9.351, 10.302, 2.562], [0.49, 1.612, 9.238], [0.02, 8.587, 5.071], [0.512, 10.442, 0.634], [8.044, 8.26, 4.145], [7.804, 4.985, 9.448], [1.328, 6.026, 1.402], [4.392, 4.589, 3.806], [2.276, 3.52, 8.355], [2.671, 6.191, 5.121], [4.735, 9.783, 8.219], [2.762, 3.999, 1.259], [4.002, 8.192, 10.027], [10.499, 4.586, 9.611], [5.749, 5.381, 0.317], [0.4, 0.775, 4.203], [6.328, 10.442, 0.964], [3.628, 1.244, 0.163], [0.246, 3.166, 1.852], [0.895, 7.97, 10.385], [8.67, 9.233, 0.465], [0.534, 6.407, 7.071], [9.524, 6.604, 0.688], [3.504, 3.845, 6.002], [8.682, 5.18, 6.757]], "Si": [[5.597, 6.345, 1.621], [6.381, 4.314, 9.867], [3.742, 1.265, 1.738], [0.247, 1.561, 5.582], [0.3, 7.245, 1.143], [0.876, 9.518, 10.011], [2.622, 2.857, 6.942], [10.337, 0.67, 8.234], [2.774, 5.583, 0.862], [5.92, 4.877, 4.269], [9.556, 10.506, 0.969], [9.564, 6.41, 7.311], [3.05, 4.676, 4.687], [9.23, 5.429, 10.203], [7.775, 0.288, 6.979], [9.379, 3.818, 2.319], [9.07, 8.673, 5.341], [3.402, 8.988, 8.782], [5.985, 8.788, 7.653], [1.798, 3.299, 2.377], [4.03, 9.778, 3.793]], "Zr": [[1.779, 7.736, 5.836], [7.375, 9.308, 2.369], [6.933, 1.667, 1.349]]}}, "run_times": ["melt and quench on the learned potential PET-MAD-S 1.6 (with VASP's single points, to correct its pressure), 6 runs (98 to 103 atoms): 3,268 to 10,056 s each on 4 vCPUs (AMD EPYC, Intel Xeon).", "r²SCAN+rVV10 relaxation in VASP, 6 runs (98 to 103 atoms): 189 to 374 s each on 16 vCPUs (AMD EPYC).", "r²SCAN response to a field in VASP, 4 runs (98 to 101 atoms): 616 to 1,595 s each on 16 vCPUs (AMD EPYC, Intel Xeon).", "r²SCAN response to a field in VASP (again, by damped steps, as the Born charges had missed their sum rule) (101 atoms): 1,040 s on 16 vCPUs (Intel Xeon).", "r²SCAN+rVV10 force constants in VASP, 4 runs (98 to 101 atoms): 400 to 516 s each on 16 vCPUs (AMD EPYC, Intel Xeon).", "r²SCAN+rVV10 elastic constants in VASP, 6 runs (98 to 103 atoms): 715 to 997 s each on 16 vCPUs (AMD EPYC).", "HSE06 levels in VASP, 4 runs (98 to 101 atoms): 125 to 268 s each on 16 vCPUs (AMD EPYC, Intel Xeon).", "r²SCAN optical spectrum in VASP, 4 runs (98 to 101 atoms): 584 to 699 s each on 16 vCPUs (AMD EPYC)."]}